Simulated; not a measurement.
{"formula": "FeSi", "space_group": "P2_13", "property": "surface energy and work function", "of": {"face": "(1 0 0)", "terminations": ["FeSi, with FeSi at 0.97 Å beneath it as cut", "FeSi, with FeSi at 0.98 Å beneath it as cut"]}, "method": {"name": "r²SCAN on a slab", "program": "dft", "known_error": "In our r²SCAN tests on four faces of Fe and Ni, work functions were 0.25 to 1.0 eV too low, and Fe's mean surface energy matched measurement; other magnets' are untested."}, "notes": ["The slab was started in the crystal's magnetic order, and no other was tried at the face.", "The surface stress is rough: in our test on one face of a metal, it went from 0.8 to 1.9 N/m with the mesh and the thickness.", "The moments are sizes, for each element's outermost atoms, however deep those lie. Each is within a sphere whose radius is about 0.4 of its atom's shortest bond, so a change in that bond at the face changes the value by that alone.", "The cut breaks 30.8 Fe–Si (2.26 to 2.48 Å), 20.5 Fe–Fe (2.64 to 2.80 Å) and 5.1 Si–Si (2.66 Å) bonds per nm², for the two new faces together.", "The slab's two sides differ, so its energy and stress are their means, and any pair of numbers is in the order of the terminations.", "The slab is bare and stoichiometric. A learned potential (PET-OMat) chose its cut and starting positions, from which r²SCAN relaxed it, with its middle held. A reconstruction may have been missed, and no other thickness was tried.", "The remaining notes are on the crystal's structure and ground state.", "r²SCAN can give a metal moments that are too large, or that the real one lacks, and can choose the wrong order."], "caution": "The crystal's structure or ground state is in some doubt; see the notes after the results.", "structure": {"cell": {"a": 4.445}, "sites": [["Fe", "4a", 0.1109, 0.1109, 0.1109], ["Si", "4a", 0.4052, 0.4052, 0.4052]], "relaxed_in": "r²SCAN", "starting_structure": "a calculated one from the Materials Project", "slab": {"atoms": 32, "thickness_A": 18.0, "surface_cell": {"a": 4.39, "b": 4.44, "gamma": 90.0}}}, "values": {"mean_surface_energy_J_per_m2": 2.16, "work_function_eV": [4.3, 4.44], "mean_tensile_surface_stress_averaged_over_directions_N_per_m": 1.1, "outer_atoms_move_out_from_slab_middle_A": [{"Fe": -0.1, "Si": 0.01}, {"Si": -0.01, "Fe": -0.04}], "moment_within_spheres_of_topmost_atoms_μB": [{"Fe": 2.48}, {"Fe": 2.38}], "their_moment_within_spheres_in_the_crystal_μB": [{"Fe": 1.5}, {"Fe": 1.16}]}, "ground_state": {"method": "r²SCAN", "program": "dft", "energy_above_hull_meV_per_atom": 0, "magnetic_order": "antiferromagnetic", "kind_of_order_is_decided_in_this_method": false}, "notes_on_the_results": {"notes": ["The remaining notes are on the crystal's structure and ground state.", "The magnetic order is undecided, since the lowest states are too close to rank with confidence.", "In its magnetic order, a distortion strains the crystal by up to 1.5% and shifts atoms by up to 0.05 Å, which is averaged out in the structure that is given."]}, "run_times": {"this_property": ["The learned potential PET-OMat, first guess at the structure, which DFT may not use (16 atoms): 8 s on 4 vCPUs (AMD EPYC).", "The learned potential PET-OMat, screening and relaxations of candidate slabs, 3 runs (at most 96 atoms): from 37 s (1 face) to 1.7 min (7 faces) on 16 vCPUs, summing to 3.2 min.", "r²SCAN relaxation in a fixed cell, 4 runs (spin-polarised, cell with vacuum): from 30 min (32 atoms, 81 k-points, 5 steps) to 82 min (64 atoms, 30 k-points, 10 steps) on 16 vCPUs, summing to 4.1 h.", "r²SCAN single point, 6 runs (spin-polarised): from 1.8 min (16 atoms, 1,352 k-points) to 64 min (64 atoms, 45 k-points, cell with vacuum) on 16 vCPUs, summing to 2.4 h.", "r²SCAN single point (64 atoms, 63 k-points, spin-polarised, cell with vacuum): 20 min on 32 vCPUs (AMD EPYC).", "r²SCAN relaxation in a fixed cell, with its SCF unconverged, 2 runs (64 atoms, 30 k-points, spin-polarised, cell with vacuum): 1.8 h (4 steps) and 5.4 h (5 steps) on 16 vCPUs (AMD EPYC).", "r²SCAN relaxation in a fixed cell, out of memory (64 atoms, 30 k-points, spin-polarised, cell with vacuum): 5 s on 32 vCPUs (AMD EPYC).", "Together these used 230 vCPU-hours.", "These runs were for 5 cuts of its faces together."]}}